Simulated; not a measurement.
{"formula": "VNi3", "space_group": "I4/mmm", "property": "a structure, formation energy and energy above competing phases from up to four learned potentials", "method": {"name": "a look by learned potentials, starting from the crystal as relaxed in r²SCAN", "program": "UPET 0.3.1; MACE 0.3.16; ASE 3.30", "run_in": "the learned potential PET-OMATPES", "as_run": ["Learned potentials relaxed the crystal again, with its symmetry kept, so the structure and all values here come from their relaxations and not from DFT's. They give no moments and no gap. This is PET-OMATPES's structure."], "in_general": "Up to four learned potentials, and not DFT, relax the crystal, its elements and its likeliest competing phases: PET-MAD 1.6 and PET-OMATPES, which learned r²SCAN, and PET-OMat and MACE-MPA-0, which learned PBE. The first that suits it gives the values. None has dispersion or tells magnetic orders apart. For nine in ten dense, nonmagnetic crystals, volume was within 1% of r²SCAN's, and energy above competing phases within 25 meV per atom. ASE relaxes each structure, and our own scripts compare their energies. A gas is taken as a solid, with a fixed correction to r²SCAN's gas in the potentials that learned that functional."}, "notes": ["potential | learned from | space group | volume (Å³ per atom) | formation energy (eV per atom) | height above the lowest mixture (meV per atom) | height above the formula's lowest other listed structure (meV per atom)", "Fixed settings of the potentials' relaxations of a crystal and its competing phases, unless a run says otherwise: BFGS moves the atoms and the cell together, in steps of up to 0.15 Å, until the forces are under 0.003 eV/Å or ten energies in a row lie within 0.04 meV per atom. It stops after 300 steps, or fewer in a cell of over 20 atoms, and has then settled only if its energy moved by under 2 meV per atom in the last fifth of those steps."], "structure": {"cell": {"a": 3.49, "c": 7.131}, "sites": [["V", "2a", 0, 0, 0], ["Ni", "2b", 0, 0, 0.5], ["Ni", "4d", 0, 0.5, 0.25]], "relaxed_in": "r²SCAN", "starting_structure": "a measured one from the Crystallography Open Database"}, "values": {"volume_in_a_learned_potential_at_its_own_relaxed_structure_in_Å³_per_atom": 10.86, "formation_energy_in_a_learned_potential_at_its_own_relaxed_structures_in_eV_per_atom": -0.22, "energy_above_competing_phases_in_a_learned_potential_at_its_own_relaxed_structures_in_meV_per_atom": 6}, "notes_on_the_results": {"notes": ["Learned potentials relaxed the crystal again, with its symmetry kept, so the structure and all values here come from their relaxations and not from DFT's. They give no moments and no gap. This is PET-OMATPES's structure.", "Relaxed VNi₃: space group I4/mmm, 4 atoms in the primitive cell, 10.86 Å³ per atom, 8.68 g/cm³", "{\"group\": \"I4/mmm\", \"cell\": {\"a\": 3.485, \"c\": 7.154}, \"sites\": [[\"V\", \"2a\", 0, 0, 0], [\"Ni\", \"2b\", 0, 0, 0.5], [\"Ni\", \"4d\", 0, 0.5, 0.25]]}", "Neighbours: V has 12 Ni (4 at 2.46 and 8 at 2.50 Å) [cuboctahedron]. Ni1 has 4 V at 2.46 Å and 8 Ni at 2.50 Å [cuboctahedron]. Ni2 has 8 Ni (4 at 2.46 and 4 at 2.50 Å) and 4 V at 2.50 Å [cuboctahedron]. The shortest V–V distance is 3.49 Å.", "PET-OMATPES | r²SCAN | I4/mmm | 10.86 | −0.220 | −43 | 6", "PET-OMat | PBE | I4/mmm | 11.17 | −0.237 | −41 | 10", "MACE-MPA-0 | PBE | I4/mmm | 11.33 | −0.246 | −52 | 12", "Each potential's energies are on its own scale. It relaxed the elements too, and the listed phases that were likeliest to compete: 6 compounds of other formulas and 3 other structures of this formula. In PET-OMATPES the energy above these competing phases is 6 meV per atom, which is the height above the lowest other listed structure.", "PET-MAD is left out, since it learned from calculations without spin. Given the above, the following numbers count as no result, and can be far off. PET-MAD gave a volume of 10.84 Å³ per atom, a formation energy of −0.313 eV per atom, a height of −46 meV per atom above the lowest mixture and a height of 1 meV per atom above the formula's lowest other listed structure.", "In each potential, the lowest mixture is 50% VNi₂ (from the Materials Project, space group Immm) and 50% VNi₅ (from Alexandria, space group C2/m), by atoms. In PET-OMATPES and PET-MAD, the formula's lowest other listed structure is VNi₃ (structure by analogy, space group P2_1/m). In PET-OMat and MACE-MPA-0, it is VNi₃ (structure by analogy, space group Pmmn).", "Relaxing the crystal took 5 steps in PET-OMATPES (from PET-OMat's result), 8 steps in PET-OMat and 8 steps in MACE-MPA-0."]}, "run_times": {"this_calculation": ["The learned potentials MACE-MPA-0, PET-MAD, PET-OMat and PET-OMATPES, relaxation in each, 14 runs: from 17 s (4 atoms) to 39 s (24 atoms) on 4 vCPUs (AMD EPYC), summing to 6.7 min."]}}